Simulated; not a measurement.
{"formula": "Na2ICl", "space_group": "R-3m", "property": "Bader charges", "method": {"name": "r²SCAN+rVV10, with Bader's analysis of the density", "program": "our DFT code", "known_error": "In our tests on over 100 crystals, our DFT code's and VASP's mean charges of an element differed by 0.01 e in the median, and by about 0.3 e at most, in perchlorates, where our DFT code's match a calculation with all the electrons."}, "notes": ["A Bader charge is not an oxidation state: in a salt it's usually smaller, and in an alloy it also counts how the atoms share the space.", "Our own script averages the atoms' charges, and gives any maximum of the density on a bond between two like atoms of a non-metal or metalloid to those atoms.", "The values leave out spin–orbit coupling.", "The remaining notes are on the crystal's structure and ground state.", "The gap of a halide in r²SCAN+rVV10 is typically 25 to 35% too narrow, by our tests.", "With spin–orbit coupling a gap in r²SCAN+rVV10 is usually too narrow, so it needn't be nearer the real one than the gap without."], "structure": {"cell": {"a": 4.248, "c": 20.729}, "sites": [["Na", "6c", 0, 0, 0.2393], ["I", "3a", 0, 0, 0], ["Cl", "3b", 0, 0, 0.5]], "relaxed_in": "r²SCAN+rVV10", "starting_structure": "a calculated one from the Alexandria database"}, "values": {"mean_charges_e": {"Na": 0.87, "I": -0.85, "Cl": -0.9}, "mean_basin_volumes_Å3": {"Na": 9.7, "I": 50.6, "Cl": 37.9}}, "ground_state": {"method": "r²SCAN+rVV10", "program": "our DFT code", "energy_above_hull_meV_per_atom": 36, "magnetic_order": "none"}, "run_times": {"this_property": ["Our DFT code, r²SCAN+rVV10 single point with Bader charges (4 atoms, 392 k-points): 9 s on 4 vCPUs (Intel Xeon)."]}}